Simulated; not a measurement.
{"material": "amorphous Al₇₃Hf₂₀Y₇ oxide", "nominal_atomic_percent": {"Al": 28.08, "Hf": 7.69, "O": 61.54, "Y": 2.69}, "how_its_cells_were_made": "The learned potential PET-MAD-S 1.6 cooled 6 melts of about 100 atoms (starting temperature 3200 to 4300 K) at 70 to 95 K/ps, with its pressure corrected to DFT's, to 45% of their starting temperature, and then to 300 K in a few ps. VASP, in r²SCAN+rVV10 without spin, then relaxed each glass's atoms and volume at 0 K. Springs kept the hot anions from pairing. So fast a quench leaves more disorder than a real glass has, and the composition may really crystallise or unmix.", "cell": "Number 5 of 6. One cell's values scatter about the glass's.", "atoms_in_the_cell": {"Al": 28, "Hf": 8, "O": 61, "Y": 2}, "structure": {"method": "A learned potential's quench, last relaxed in r²SCAN+rVV10 by our DFT code.", "cubic_cell_side_angstrom": 10.503, "positions_angstrom": {"Al": [[0.97, 10.42, 4.06], [6.36, 1.45, 4.69], [9.14, 6.39, 1.63], [2.31, 8.47, 2.52], [6.16, 4.79, 4.73], [2.51, 3.63, 0.1], [4.1, 1.61, 0.47], [4.05, 3.56, 8.21], [0.75, 3.38, 7.87], [6.79, 9.25, 3.05], [0.6, 5.41, 9.72], [5.85, 3.1, 2.36], [1.3, 8.43, 10.27], [8.48, 6.8, 4.56], [9.65, 9.4, 1.64], [6.94, 2.76, 8.16], [7.37, 9.37, 5.9], [3.84, 6.37, 9.55], [4.78, 0.89, 6.79], [1.73, 7.52, 5.34], [9.77, 8.65, 6.99], [0.36, 3.84, 1.78], [6.88, 5.62, 10.02], [4.06, 0.65, 3.3], [0.3, 4.45, 4.77], [5.89, 8.89, 8.34], [6.17, 6.18, 2.16], [9.02, 7.79, 9.56]], "Hf": [[0.52, 1.22, 10.02], [3.11, 5.12, 3.39], [8.97, 1.74, 2.65], [2.23, 2.05, 5.55], [4.93, 6.61, 6.64], [8.5, 5.28, 7.19], [7.36, 0.33, 0.03], [9.35, 1.54, 6.35]], "O": [[1.42, 5.93, 4.66], [9.52, 6.99, 3.18], [5.28, 2.5, 7.52], [7.01, 5.97, 3.77], [0.55, 0.84, 5.47], [10.35, 4.94, 8.13], [10.06, 3.55, 3.32], [4.83, 10.22, 8.14], [8.97, 10.04, 6.22], [0.97, 3.43, 9.71], [2.11, 3.65, 4.36], [8.01, 6.5, 8.96], [4.48, 5.38, 4.95], [2.51, 3.2, 7.43], [6.76, 9.01, 9.85], [5.32, 0.4, 0.31], [5.32, 6.32, 0.1], [3.35, 7.68, 6.04], [0.95, 8.34, 6.69], [7.26, 2.23, 1.62], [6.32, 3.16, 4.09], [6.33, 8.25, 6.78], [8.17, 3.15, 6.94], [3.04, 6.9, 2.56], [0.31, 3.19, 6.1], [8.24, 1.55, 4.53], [7.92, 10.1, 2.02], [5.99, 7.94, 2.21], [0.28, 7.18, 9.57], [4.48, 1.58, 5.04], [4.29, 5.3, 8.06], [0.91, 8.77, 1.44], [4.13, 3.16, 9.97], [10.25, 2.33, 1.15], [10.17, 0.08, 2.93], [2.37, 1.64, 0.31], [7.57, 5.65, 1.17], [2.37, 0.9, 3.79], [10.45, 1.74, 8.14], [10.28, 5.26, 0.86], [5.09, 4.73, 2.37], [9.49, 0.1, 0.27], [8.98, 7.95, 0.8], [4.44, 2.06, 2.17], [3.58, 9.68, 2.24], [8.82, 7.31, 6.33], [2.11, 4.1, 1.76], [1.4, 9.94, 9.38], [6.94, 4.21, 9.05], [7.54, 1.35, 8.93], [9.2, 9.09, 8.53], [2.99, 0.58, 6.76], [2.95, 7.89, 10.19], [7.57, 8.53, 4.4], [2.43, 5.34, 9.89], [6.61, 5.39, 6.35], [1.55, 8.77, 4.09], [9.23, 5.19, 5.29], [6.47, 0.42, 6.15], [4.61, 7.67, 8.46], [5.81, 0.13, 3.54]], "Y": [[2.79, 9.23, 7.77], [4.78, 8.73, 0.61]]}}, "density": {"method": "The volume that VASP's r²SCAN+rVV10 gave after the learned potential's quench.", "known_error": "It was 4% from the measured density (root mean square) in 45 oxide glasses and dense films.", "g_per_cm3": 4.78}, "thermal_conductivity": {"method": "Calculated by the harmonic theory of Allen and Feldman, in r²SCAN+rVV10 without spin, by our plane-wave PAW DFT code. That relaxed the cell's atoms again at its volume, to 0.003 eV/Å, and found its force constants by perturbation theory, at 500 eV and Γ. They were interpolated to 4×4×4 wavevectors, with the long-ranged forces of the Born charges. A mode's diffusivity sums its couplings to the others by the heat flux, and we gave that sum's delta function a Gaussian's standard deviation of 1.4 meV, which is four spacings of the lower half of the modes. The modes have Bose–Einstein statistics, and the structure is frozen at every temperature. Anharmonicity, the long free paths of sound waves, any electrons' heat and a film's interfaces are left out.", "known_error": "It usually reads low, and it failed its check on films. For about 55 bulk oxide glasses at room temperature, it gave a median 0.8 of the measured value, and 0.65 to 1.1 for eight in ten. About a quarter of those were measured as diffusivities, which we multiplied by our own heat capacities. For 19 oxide and nitride films the median was 0.8 too, but that range was 0.5 to 1.6, and it predicted the changes between one laboratory's films no better than assuming none. In–Zn and In–Ga–Zn oxides read 0.45 to 0.75, and no oxide of Hf or Zr could be checked. Other temperatures are nearly unchecked, and the cold values can be much lower still, as Si₃N₄'s was at 100 K.", "at_300_k_w_per_m_k": 1.04, "along_x_y_and_z_at_300_k_w_per_m_k": [1.02, 1.04, 1.07], "by_temperature_w_per_m_k": {"100 K": 0.429, "150 K": 0.652, "200 K": 0.823, "250 K": 0.95, "300 K": 1.04, "400 K": 1.17, "500 K": 1.24, "600 K": 1.28}}, "dielectric_response": {"method": "Perturbation theory in r²SCAN+rVV10 by our DFT code, on a shifted 2×2×2 mesh, with the ions' part from the harmonic modes at Γ. One soft mode can dominate that part in a cell.", "known_error": "These weren't themselves checked against measurements. In 356 oxide cells both constants were a median 2% above those of a method in VASP, whose static constant erred by about 25% against measured oxides. That one was 1.6 to 1.8 times too high for five of nine films with much La or Zr, and only 0.4 to 0.6 of the four highest measured constants, those of Nb₂O₅, SrTa₂O₆, LaLuO₃ and a bismuth borate.", "electronic_dielectric_constant": 3.18, "static_dielectric_constant": 11.3, "mean_born_charges_e": {"Al": 2.79, "Hf": 4.74, "O": -2.02, "Y": 3.62}}, "run_times": ["r²SCAN+rVV10 relaxation, perturbation theory with a field and Allen–Feldman sums in our DFT code (99 atoms): 418 s on 16 vCPUs (AMD EPYC)."]}